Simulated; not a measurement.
{"formula": "LiNbO3", "space_group": "R3c", "property": "a dopant's or impurity's charge states, levels and formation energy", "of": {"defect": "interstitial Ru"}, "series": ["Guests between the atoms in LiNbO3 (R3c)", "Ru between the atoms in different crystals"], "results": {"r²SCAN": {"method": {"name": "r²SCAN supercell at one k-point, searched from several starting structures in PBEsol, corrected for its size, and set against HSE06's band edges, with the energies of the states that are stable or nearly so from a larger supercell of 190 atoms", "program": "VASP 6.6.1 for the supercells and the alignment of the band edges, and our DFT code for the host's permittivities, gap in HSE06 and competing phases, with our own scripts for the search, the relaxations and the size correction", "known_error": "As it's run here, against 10 measured levels of interstitials (all in Si or Ge), this method was 0.08 eV off on average, or 7% of the gap (18% at worst), where guessing mid-gap is 27% off. Any that it didn't find in the gap (2) count as at its edge. That passed our mark. As it's run here, against 33 measured levels of 4d and 5d metals on a site (21 in Si or Ge), this method was 0.18 eV off on average, or 14% of the gap (35% at worst), and mostly too high, where guessing mid-gap is 26% off. Any that it didn't find in the gap (5) count as at its edge. That passed our mark. The tests of the method as it's run here weren't blind: the calculation, and our rules for which values count, were refined after results on those cases had been seen, though nothing was fitted to them. Formation energies were checked only for 8 interstitial 3d metals in Si, and were 0.43 eV (16%) from measured ones on average, and mostly too low.", "formation_energies": "They are VASP's, all lowered by 0.18 eV, which is our DFT code's difference from it on single points at a charge of +4, each with its own elements. That is because VASP's PAW files here are lighter. At a charge of 0 the shifted energy still lies about 0.33 eV below our DFT code's."}, "values": {"host_band_gap_in_HSE06_eV": 5.03, "stable_charges": [6, 5, 4, 3, 2, 0], "further_charges_may_be_stable": true, "transition_levels": [{"charges": "+6/+5", "above_valence_band_eV": 0.71, "below_conduction_band_eV": 4.32}, {"charges": "+5/+4", "above_valence_band_eV": 2.15, "below_conduction_band_eV": 2.88}, {"charges": "+4/+3", "above_valence_band_eV": 2.74, "below_conduction_band_eV": 2.29}, {"charges": "+3/+2", "above_valence_band_eV": 2.82, "below_conduction_band_eV": 2.21}, {"charges": "+2/0", "above_valence_band_eV": 4.26, "below_conduction_band_eV": 0.77}], "formation_energy_with_fermi_level_at_valence_band_top_eV": {"+6": -12.77, "+5": -12.06, "+4": -9.91, "+3": -7.18, "+2": -4.36, "0": 4.17}, "formation_energy_with_fermi_level_in_mid_gap_eV": 0.15, "growth_for_these_energies": {"favours_the_defect": "most", "chemical_potentials_from_elements_at_0_K_eV": {"Ru": 0.0}, "in_equilibrium_with": ["elemental Ru"]}, "unpaired_electrons": {"+6": 2, "+5": 3, "+4": 2, "+3": 1, "+2": 0, "0": 0}, "capture_of_a_carrier": {"charge_before": 3, "captures": "hole", "zero_phonon_line_eV": 2.74, "relaxation_energy_eV": 1.0, "mean_phonon_energy_meV": 61, "huang_rhys_factor": 16.3, "classical_barrier_to_nonradiative_capture_eV": 0.76, "emission_peak_if_radiative_eV": 1.74, "emission_width_at_300_K_eV": 0.64}}, "bader_charges": {"method": "Bader's partition of r²SCAN's density in our DFT code, on VASP's structures and spins, in units of e. They are usually much smaller than formal charges.", "by_the_cell's_charge": {"+6": {"guest": 2.28, "nearest_neighbours": [{"element": "O", "count": 6, "mean_charge": -1.08, "in_the_perfect_crystal": -1.26}]}, "+5": {"guest": 2.16, "nearest_neighbours": [{"element": "O", "count": 6, "mean_charge": -1.15, "in_the_perfect_crystal": -1.26}]}, "+4": {"guest": 1.89, "nearest_neighbours": [{"element": "O", "count": 6, "mean_charge": -1.19, "in_the_perfect_crystal": -1.26}]}, "+3": {"guest": 1.59, "nearest_neighbours": [{"element": "O", "count": 6, "mean_charge": -1.21, "in_the_perfect_crystal": -1.26}]}, "+2": {"guest": 1.28, "nearest_neighbours": [{"element": "O", "count": 6, "mean_charge": -1.22, "in_the_perfect_crystal": -1.26}]}, "0": {"guest": 0.68, "nearest_neighbours": [{"element": "Li", "count": 1, "mean_charge": 0.88, "in_the_perfect_crystal": 0.91}, {"element": "Nb", "count": 1, "mean_charge": 2.58, "in_the_perfect_crystal": 2.87}, {"element": "O", "count": 5, "mean_charge": -1.25, "in_the_perfect_crystal": -1.26}]}}}, "second_code": {"method": "Our DFT code repeated the stable states in r²SCAN as single points on VASP's structures and spins, with its own PAW files and its own energies of the elements. It then searched each for a lower electronic state, with the spin free and the atoms held. The structures, the band edges, any change in a larger supercell and any hydrogen-like estimate are taken from the first calculation, so those aren't checked.", "levels_above_valence_band": {"(+6/+5)": {"VASP_eV": 0.71, "dft_eV": 0.8, "difference_as_percent_of_the_gap": 1.8}, "(+5/+4)": {"VASP_eV": 2.15, "dft_eV": 2.17, "difference_as_percent_of_the_gap": 0.5}, "(+4/+3)": {"VASP_eV": 2.74, "dft_eV": 2.79, "difference_as_percent_of_the_gap": 1.1}, "(+3/+2)": {"VASP_eV": 2.82, "dft_eV": 2.92, "difference_as_percent_of_the_gap": 1.9}, "(+2/0)": {"VASP_eV": 4.26, "dft_eV": 4.35, "difference_as_percent_of_the_gap": 1.7}}, "formation_energy_from_the_elements_in_mid_gap": {"dft_eV": 0.14, "difference_as_percent": -56.1}, "search_by_charge": {"+6": "It found no state more than 0.05 eV lower.", "+5": "It found no state more than 0.05 eV lower.", "+4": "It found no state more than 0.05 eV lower.", "+3": "It found no state more than 0.05 eV lower.", "+2": "It found no state more than 0.05 eV lower.", "0": "It found no state more than 0.05 eV lower."}}, "g0w0": {"method": "Our DFT code ran G₀W₀ from r²SCAN, without spin–orbit coupling, on the host's own cell, with a k-mesh of 3×3×3, and on the defect's closed shells, with the supercell's 80 sites and one k-point. A closed shell's quasiparticle gives the level with the atoms held, and our own code corrects that for the cell's size, taking its charge as a point. VASP's energy of the relaxation that follows is added where an electron leaves, and subtracted where one arrives. A level that takes several electrons at once is the mean of its steps. These levels weren't converged in the cell's size or checked against measurements, and a d or f level can depend strongly on the functional from which G₀W₀ starts.", "host's_gap_eV": 5.3, "levels": {"(+3/+2)": {"r²SCAN's_level_as_percent_of_HSE06's_gap": 56, "G₀W₀'s_level_above_its_valence_band_eV": 2.96, "as_percent_of_its_gap": 56, "steps": [{"from_charge": 2, "to_charge": 3, "G₀W₀'s_level_with_the_atoms_held_eV": 2.07, "r²SCAN's_relaxation_energy_eV": 0.93, "change_in_a_larger_supercell_eV": -0.04}]}}}}, "HSE06": {"method": {"name": "HSE06 supercell at one k-point, with the atoms relaxed from where r²SCAN left them after a search in PBEsol, and also from where the other hybrid did, and corrected for its size, with r²SCAN's changes of energy in a larger supercell of 190 atoms", "program": "Our DFT code, after the semilocal runs in VASP 6.6.1, with our own scripts for the search, the relaxations and the size correction", "known_error": "As it's run here, against 9 measured levels of interstitials (all in Si or Ge), this method was 0.13 eV off on average, or 12% of the gap (28% at worst), where guessing mid-gap is 26% off. Any that it didn't find in the gap (2) count as at its edge. That missed our pass mark, since it lacked over a fifth of the levels. It gave no value for 1 more. As it's run here, against 33 measured levels of 4d and 5d metals on a site (21 in Si or Ge), this method was 0.12 eV off on average, or 10% of the gap (32% at worst), and mostly too high, where guessing mid-gap is 26% off. Any that it didn't find in the gap (6) count as at its edge. That passed our mark. The tests of the method as it's run here weren't blind: the calculation, and our rules for which values count, were refined after results on those cases had been seen, though nothing was fitted to them."}, "values": {"host_band_gap_eV": 5.13, "stable_charges": [6, 5, 4, 3, 2, 1, 0], "further_charges_may_be_stable": true, "transition_levels": [{"charges": "+6/+5", "above_valence_band_eV": 0.42, "below_conduction_band_eV": 4.71}, {"charges": "+5/+4", "above_valence_band_eV": 1.93, "below_conduction_band_eV": 3.2}, {"charges": "+4/+3", "above_valence_band_eV": 2.68, "below_conduction_band_eV": 2.45}, {"charges": "+3/+2", "above_valence_band_eV": 2.96, "below_conduction_band_eV": 2.17}, {"charges": "+2/+1", "above_valence_band_eV": 4.35, "below_conduction_band_eV": 0.78}, {"charges": "+1/0", "above_valence_band_eV": 4.62, "below_conduction_band_eV": 0.51}]}}, "DD-RSH-CAM": {"method": {"name": "DD-RSH-CAM supercell at one k-point, with the atoms relaxed from where r²SCAN left them after a search in PBEsol, and also from where the other hybrid did, and corrected for its size, with r²SCAN's changes of energy in a larger supercell of 190 atoms", "program": "Our DFT code, after the semilocal runs in VASP 6.6.1, with our own scripts for the search, the relaxations and the size correction", "known_error": "As it's run here, against 9 measured levels of interstitials (all in Si or Ge), this method was 0.23 eV off on average, or 20% of the gap (54% at worst), and mostly too high, where guessing mid-gap is 26% off. Any that it didn't find in the gap (2) count as at its edge. That missed our pass mark, since it lacked over a fifth of the levels. It gave no value for 1 more. As it's run here, against 31 measured levels of 4d and 5d metals on a site (21 in Si or Ge), this method was 0.17 eV off on average, or 13% of the gap (32% at worst), and mostly too high, where guessing mid-gap is 25% off. Any that it didn't find in the gap (6) count as at its edge. That passed our mark. It gave no value for 2 more. The tests of the method as it's run here weren't blind: the calculation, and our rules for which values count, were refined after results on those cases had been seen, though nothing was fitted to them."}, "values": {"host_band_gap_eV": 6.19, "stable_charges": [6, 5, 4, 3, 2, 1, 0], "further_charges_may_be_stable": true, "transition_levels": [{"charges": "+6/+5", "above_valence_band_eV": 0.98, "below_conduction_band_eV": 5.21}, {"charges": "+5/+4", "above_valence_band_eV": 2.48, "below_conduction_band_eV": 3.72}, {"charges": "+4/+3", "above_valence_band_eV": 3.32, "below_conduction_band_eV": 2.87}, {"charges": "+3/+2", "above_valence_band_eV": 3.78, "below_conduction_band_eV": 2.42}, {"charges": "+2/+1", "above_valence_band_eV": 5.01, "below_conduction_band_eV": 1.19}, {"charges": "+1/0", "above_valence_band_eV": 5.69, "below_conduction_band_eV": 0.51}], "capture_of_a_carrier": {"charge_before": 3, "captures": "hole", "zero_phonon_line_eV": 3.32, "relaxation_energy_eV": 1.09, "mean_phonon_energy_meV": 72, "huang_rhys_factor": 15.1, "classical_barrier_to_nonradiative_capture_eV": 1.15, "emission_peak_if_radiative_eV": 2.24, "emission_width_at_300_K_eV": 0.7}}}}, "formation_energy_from_the_elements_in_mid_gap": {"about": "The guest comes from its element at 0 K, and any atom that it replaces returns to its own, so no compound limits their chemical potentials. The Fermi level is in the middle of HSE06's gap, and each method has its own lowest charge there. The elements have r²SCAN's structures and magnetic orders in each method, but for weak moments and moves worth under 0.05 eV, and any change that r²SCAN found in a larger supercell is added in each. Unless it's noted otherwise, the r²SCAN and rev-vdW-DF2 values are VASP's, shifted by our DFT code's difference from it on single points in r²SCAN. The HSE06 value comes from the same code and supercells as its levels, with no dispersion forces. The rev-vdW-DF2 value comes from single points in VASP on r²SCAN's structures and spins, at each charge within 0.5 eV of the lowest in r²SCAN. HSE06's and rev-vdW-DF2's formation energies haven't been checked against measurements. HSE06's value rests on elemental Ru, and a hybrid is poorly suited to a metal with partly filled d bands.", "r²SCAN": {"program": "VASP, shifted towards our DFT code", "charge": 4, "energy_eV": 0.14}, "HSE06": {"program": "our DFT code", "charge": 4, "energy_eV": 0.01, "by_charge_with_fermi_level_at_valence_band_top_eV": {"+6": -12.59, "+5": -12.17, "+4": -10.24, "+3": -7.57, "+2": -4.61, "+1": -0.26, "0": 4.37}}, "rev-vdW-DF2": {"program": "VASP, shifted towards our DFT code", "charge": 4, "energy_eV": 0.76}, "agreement": {"on_the_sign": "too near zero to tell", "spread_eV": 0.75, "spread_as_percent_of_the_mean_size": 247}}, "explaining_quantities": {"about": "These are for the first supercell, and the charges that came out stable, except those whose energy is only an estimate. Each functional relaxes from the last one's structure, and stops once it's predicted to gain under 8 meV more (16 in r²SCAN, after its first step), so distances may be a few hundredths of an Å off its own minimum, or still the last one's. One k-point can split bonds that should be equal, by as much as 6% for a soft centre in a narrow gap, and so a splitting of that size doesn't show a real distortion. A guest's move off its site may be false too. Orbitals are Kohn–Sham ones at the supercell's one k-point, which misses the band edges, and count from that functional's own valence-band top with no correction for the cell's charge, so they aren't transition levels. The nearest atoms needn't all be bonded.", "host_band_edges_on_r²SCAN's_structure_with_the_mean_potentials_aligned": {"r²SCAN": {"valence_band_top_eV": 0.0, "conduction_band_bottom_eV": 3.94}, "HSE06": {"valence_band_top_eV": -0.71, "conduction_band_bottom_eV": 4.32}}, "host_static_permittivity_in_r²SCAN_principal_values": [24.3, 39.6, 39.6], "r²SCAN": {"moments_and_shares": "within VASP's atomic spheres", "by_charge": {"+6": {"nearest_atoms_Å": {"O": [1.82, 1.84, 1.92, 1.95, 2.01, 2.05]}, "largest_move_of_a_host_atom_Å": 3.08, "the_cell's_moment_μB": 2, "moment_on_the_guest_μB": 1.36, "highest_filled_orbital": {"eV": 0.4, "percent_on_the_guest": 40}, "lowest_empty_orbital": {"eV": 0.83, "percent_on_the_guest": 48}}, "+5": {"nearest_atoms_Å": {"O": [1.92, 1.92, 1.94, 1.99, 2.02, 2.02]}, "largest_move_of_a_host_atom_Å": 3.06, "the_cell's_moment_μB": 3, "moment_on_the_guest_μB": 2.08, "highest_filled_orbital": {"eV": 0.39, "percent_on_the_guest": 40}, "lowest_empty_orbital": {"eV": 2.13, "percent_on_the_guest": 68}}, "+4": {"nearest_atoms_Å": {"O": [1.92, 2.01, 2.01, 2.03, 2.04, 2.05]}, "largest_move_of_a_host_atom_Å": 3.07, "the_cell's_moment_μB": 2, "moment_on_the_guest_μB": 1.54, "highest_filled_orbital": {"eV": 1.75, "percent_on_the_guest": 70}, "lowest_empty_orbital": {"eV": 2.52, "percent_on_the_guest": 73}}, "+3": {"nearest_atoms_Å": {"O": [2.01, 2.03, 2.04, 2.05, 2.09, 2.09]}, "largest_move_of_a_host_atom_Å": 3.11, "the_cell's_moment_μB": 1, "moment_on_the_guest_μB": 0.84, "highest_filled_orbital": {"eV": 1.91, "percent_on_the_guest": 73}, "lowest_empty_orbital": {"eV": 2.72, "percent_on_the_guest": 73}}, "+2": {"nearest_atoms_Å": {"O": [2.08, 2.08, 2.09, 2.09, 2.11, 2.11]}, "largest_move_of_a_host_atom_Å": 3.12, "the_cell's_moment_μB": 0, "highest_filled_orbital": {"eV": 1.96, "percent_on_the_guest": 72}, "lowest_empty_orbital": {"eV": 3.71, "percent_on_the_guest": 5}}, "0": {"nearest_atoms_Å": {"O": [2.04, 2.06, 2.12, 2.15, 2.24], "Li": [2.35], "Nb": [2.38]}, "largest_move_of_a_host_atom_Å": 0.65, "the_cell's_moment_μB": 0, "highest_filled_orbital": {"eV": 2.43, "percent_on_the_guest": 47}, "lowest_empty_orbital": {"eV": 3.76, "percent_on_the_guest": 1}}}}, "HSE06": {"moments_and_shares": "Hirshfeld's and Voronoi's, in our DFT code", "by_charge": {"+6": {"nearest_atoms_Å": {"O": [1.78, 1.8, 1.91, 1.93, 2.0, 2.06]}, "largest_move_of_a_host_atom_Å": 3.09, "the_cell's_moment_μB": 2, "moment_on_the_guest_μB": 1.28, "highest_filled_orbital": {"eV": 0.21, "percent_on_the_guest": 26}, "lowest_empty_orbital": {"eV": 2.05, "percent_on_the_guest": 44}}, "+5": {"nearest_atoms_Å": {"O": [1.91, 1.92, 1.93, 1.97, 2.0, 2.0]}, "largest_move_of_a_host_atom_Å": 3.06, "the_cell's_moment_μB": 3, "moment_on_the_guest_μB": 2.06, "highest_filled_orbital": {"eV": 0.21, "percent_on_the_guest": 26}, "lowest_empty_orbital": {"eV": 3.25, "percent_on_the_guest": 60}}, "+4": {"nearest_atoms_Å": {"O": [1.92, 1.99, 2.01, 2.02, 2.03, 2.06]}, "largest_move_of_a_host_atom_Å": 3.08, "the_cell's_moment_μB": 2, "moment_on_the_guest_μB": 1.51, "highest_filled_orbital": {"eV": 1.38, "percent_on_the_guest": 59}, "lowest_empty_orbital": {"eV": 3.82, "percent_on_the_guest": 64}}, "+3": {"nearest_atoms_Å": {"O": [2.02, 2.04, 2.04, 2.06, 2.07, 2.12]}, "largest_move_of_a_host_atom_Å": 3.1, "the_cell's_moment_μB": 1, "moment_on_the_guest_μB": 0.82, "highest_filled_orbital": {"eV": 1.79, "percent_on_the_guest": 65}, "lowest_empty_orbital": {"eV": 4.24, "percent_on_the_guest": 62}}, "+2": {"nearest_atoms_Å": {"O": [2.07, 2.09, 2.09, 2.12, 2.13, 2.14]}, "largest_move_of_a_host_atom_Å": 3.12, "the_cell's_moment_μB": 0, "highest_filled_orbital": {"eV": 2.03, "percent_on_the_guest": 66}, "lowest_empty_orbital": {"eV": 4.98, "percent_on_the_guest": 3}}, "+1": {"nearest_atoms_Å": {"O": [2.07, 2.09, 2.09, 2.13, 2.13, 2.13]}, "largest_move_of_a_host_atom_Å": 3.09, "the_cell's_moment_μB": 1, "moment_on_the_guest_μB": 0.0, "highest_filled_orbital": {"eV": 4.16, "percent_on_the_guest": 1}, "lowest_empty_orbital": {"eV": 4.93, "percent_on_the_guest": 2}}, "0": {"nearest_atoms_Å": {"O": [2.03, 2.06, 2.09, 2.16, 2.28], "Li": [2.31], "Nb": [2.37]}, "largest_move_of_a_host_atom_Å": 0.65, "the_cell's_moment_μB": 0, "highest_filled_orbital": {"eV": 2.85, "percent_on_the_guest": 43}, "lowest_empty_orbital": {"eV": 5.05, "percent_on_the_guest": 1}}}}, "DD-RSH-CAM": {"moments_and_shares": "Hirshfeld's and Voronoi's, in our DFT code", "by_charge": {"+6": {"nearest_atoms_Å": {"O": [1.86, 1.88, 1.91, 1.96, 1.96, 1.97]}, "largest_move_of_a_host_atom_Å": 3.12, "the_cell's_moment_μB": 2, "moment_on_the_guest_μB": 2.07, "highest_filled_orbital": {"eV": 0.07, "percent_on_the_guest": 17}, "lowest_empty_orbital": {"eV": 3.72, "percent_on_the_guest": 6}}, "+5": {"nearest_atoms_Å": {"O": [1.9, 1.91, 1.92, 1.95, 1.97, 1.98]}, "largest_move_of_a_host_atom_Å": 3.07, "the_cell's_moment_μB": 3, "moment_on_the_guest_μB": 2.19, "highest_filled_orbital": {"eV": 0.02, "percent_on_the_guest": 15}, "lowest_empty_orbital": {"eV": 4.56, "percent_on_the_guest": 59}}, "+4": {"nearest_atoms_Å": {"O": [1.91, 1.97, 1.99, 2.0, 2.03, 2.06]}, "largest_move_of_a_host_atom_Å": 3.08, "the_cell's_moment_μB": 2, "moment_on_the_guest_μB": 1.59, "highest_filled_orbital": {"eV": 1.26, "percent_on_the_guest": 58}, "lowest_empty_orbital": {"eV": 5.21, "percent_on_the_guest": 60}}, "+3": {"nearest_atoms_Å": {"O": [1.99, 2.03, 2.04, 2.05, 2.06, 2.13]}, "largest_move_of_a_host_atom_Å": 3.1, "the_cell's_moment_μB": 1, "moment_on_the_guest_μB": 0.85, "highest_filled_orbital": {"eV": 1.86, "percent_on_the_guest": 64}, "lowest_empty_orbital": {"eV": 5.7, "percent_on_the_guest": 52}}, "+2": {"nearest_atoms_Å": {"O": [2.06, 2.08, 2.08, 2.14, 2.14, 2.15]}, "largest_move_of_a_host_atom_Å": 3.11, "the_cell's_moment_μB": 0, "highest_filled_orbital": {"eV": 2.12, "percent_on_the_guest": 66}, "lowest_empty_orbital": {"eV": 6.05, "percent_on_the_guest": 2}}, "+1": {"nearest_atoms_Å": {"O": [2.06, 2.07, 2.09, 2.15, 2.16, 2.16]}, "largest_move_of_a_host_atom_Å": 3.07, "the_cell's_moment_μB": 1, "moment_on_the_guest_μB": 0.0, "highest_filled_orbital": {"eV": 3.98, "percent_on_the_guest": 0}, "lowest_empty_orbital": {"eV": 6.09, "percent_on_the_guest": 2}}, "0": {"nearest_atoms_Å": {"O": [2.04, 2.06, 2.08, 2.16, 2.32], "Li": [2.32], "Nb": [2.36]}, "largest_move_of_a_host_atom_Å": 0.69, "the_cell's_moment_μB": 0, "highest_filled_orbital": {"eV": 3.14, "percent_on_the_guest": 44}, "lowest_empty_orbital": {"eV": 6.15, "percent_on_the_guest": 1}}}}}, "structure": {"host": {"relaxed_in": "r²SCAN", "relaxed_by": "our DFT code", "cell": {"a": 5.138, "c": 13.884}, "sites": [["Li", "6a", 0, 0, 0], ["Nb", "6a", 0, 0, 0.2181], ["O", "18b", 0.0448, 0.3435, 0.2812]], "starting_structure": "a measured one from the Crystallography Open Database"}, "defect_in_r²SCAN": {"supercell_vectors_Å": [[-5.138, -8.899, 0.0], [-10.275, 0.0, 0.0], [-5.138, -2.966, -9.256]], "the_16_nearest_atoms_from_the_guest_by_charge_Å": {"+6": [["O", 0.8, 1.42, -0.83], ["O", 0.77, -1.45, -0.83], ["O", -1.73, -0.04, -0.85], ["O", -0.87, 1.14, 1.32], ["O", 1.5, 0.09, 1.34], ["O", -0.71, -1.39, 1.33], ["Nb", -0.01, -0.05, 3.03], ["Li", -2.6, -1.58, 0.51], ["Nb", 2.71, 1.56, 0.57], ["Nb", -2.78, 1.49, 0.49], ["Nb", 0.01, -3.17, 0.52], ["O", -1.67, 2.7, -0.85], ["O", 3.18, 0.07, -0.86], ["O", -1.58, -2.8, -0.87], ["O", 1.67, -0.23, -3.19], ["Li", 0.0, 2.95, 2.09]], "+5": [["O", 1.71, -0.02, -0.86], ["O", -0.89, 1.46, -0.87], ["O", -0.87, -1.49, -0.87], ["O", 0.84, 1.23, 1.31], ["O", -1.52, 0.11, 1.32], ["O", 0.69, -1.38, 1.3], ["Nb", -0.01, -0.02, 2.99], ["Li", 2.55, -1.52, 0.48], ["Nb", 2.72, 1.54, 0.49], ["Nb", -2.69, 1.58, 0.52], ["Nb", -0.08, -3.14, 0.48], ["O", 1.54, -2.78, -0.91], ["O", 1.65, 2.73, -0.88], ["O", -3.26, 0.08, -0.89], ["Nb", 0.04, 3.05, -1.84], ["Nb", -2.71, -1.44, -1.85]], "+4": [["O", 1.71, 0.0, -0.87], ["O", -1.54, 0.13, 1.28], ["O", -0.94, -1.52, -0.92], ["O", -0.96, 1.54, -0.91], ["O", 0.84, 1.3, 1.33], ["O", 0.71, -1.38, 1.33], ["Nb", -0.02, 0.03, 2.95], ["Li", 2.55, -1.5, 0.46], ["Nb", -0.09, -3.07, 0.45], ["Nb", 2.66, 1.57, 0.48], ["Nb", -2.7, 1.61, 0.48], ["O", 1.53, -2.74, -0.93], ["O", 1.64, 2.77, -0.92], ["O", -3.31, 0.11, -0.93], ["Nb", -0.02, 3.02, -1.82], ["Nb", -2.7, -1.41, -1.85]], "+3": [["O", 0.91, -1.49, -1.0], ["O", -1.8, 0.1, -0.92], ["O", 1.58, 0.09, 1.29], ["O", -0.87, 1.37, 1.26], ["O", 0.87, 1.62, -0.98], ["O", -0.81, -1.32, 1.41], ["Nb", -0.02, -2.81, 0.4], ["Nb", -0.05, 0.11, 2.89], ["Li", 2.62, -1.39, 0.38], ["Nb", 2.58, 1.66, 0.39], ["Nb", -2.7, 1.62, 0.43], ["O", -1.57, -2.71, -1.02], ["O", 3.16, 0.1, -0.99], ["O", -1.74, 2.86, -1.01], ["Nb", -2.63, -1.39, -1.9], ["O", 1.66, -2.9, 1.32]], "+2": [["O", -0.87, -1.33, 1.33], ["O", -1.81, 0.08, -1.02], ["O", 0.83, 1.59, -1.06], ["O", 0.93, -1.53, -1.08], ["O", -0.89, 1.43, 1.26], ["O", 1.66, -0.02, 1.3], ["Nb", -0.02, -2.76, 0.28], ["Nb", -0.04, 0.08, 2.78], ["Nb", 2.48, 1.55, 0.32], ["Li", 2.61, -1.44, 0.3], ["Nb", -2.65, 1.57, 0.35], ["O", 3.14, 0.08, -1.08], ["O", -1.59, -2.75, -1.11], ["O", -1.74, 2.84, -1.1], ["Nb", -2.64, -1.4, -1.97], ["O", 1.64, -2.94, 1.24]], "0": [["O", 0.78, -1.37, -1.29], ["O", -0.91, -1.49, 1.09], ["O", 0.63, 1.61, -1.23], ["O", -0.97, 1.57, 1.09], ["O", 1.84, 0.21, 1.26], ["Li", -0.08, 0.18, 2.34], ["Nb", -0.38, 0.13, -2.35], ["Nb", 2.33, -1.35, 0.12], ["O", -2.25, 0.03, -1.69], ["Nb", -2.59, -1.19, -0.03], ["Li", -0.12, -2.95, -0.5], ["Li", 2.52, 1.64, -0.6], ["Nb", -0.05, 3.08, 0.17], ["O", 1.45, -2.73, 1.09], ["Li", -2.79, 1.65, -0.61], ["O", -3.3, 0.26, 1.0]]}}}, "notes": {"on all the methods": ["Charges from +6 to 0 were calculated, in a supercell of 80 atoms whose images lie 10.3 Å apart. There, at one mean-value k-point, away from Γ, VASP relaxed 134 defect structures with PBEsol, and then, with r²SCAN, the best at each charge that the defect held. A relaxation stops, often at its first step in the second functional, once it is predicted to gain under 4 meV more in the first or 8 meV in the second (16 after its first step), and that gain is counted. One that runs out of steps may have up to 50 meV left. The size correction (after Kumagai and Oba) uses a static permittivity of 24 to 40 by axis. Of the structures in PBEsol, 84 began from random places, at charges of +6, +5, +4, +3, +2, +1 and 0, and one of these came to no usable end. Where PBEsol left other forms near the best there, the lowest few were relaxed in r²SCAN too. Last, four in PBEsol began from the best structure of a nearby charge. That stage, with its finds carried to nearby charges, lowered the first supercell's own state by 0.53 eV at +6, 0.39 eV at +5, 0.18 eV at +4, 0.08 eV at +3, 0.05 eV at +2, 0.06 eV at +1 and 0.53 eV at 0. Since the first supercell's size can decide between close structures, two more of them, at charges of +3 and +2, were relaxed in r²SCAN in a larger one too. No clearly lower state came of that.", "Only its likeliest places and some random ones were calculated, so a lower one may have been missed.", "A guest that takes a host atom's site, and leaves that atom between the others, can count as this defect too, but the search often misses such forms. The values aren't compared with those of the two as separate defects, which may cost less.", "Only the nearest neighbours are listed, so longer bonds may be left out.", "Every value leaves out spin–orbit coupling, which in r²SCAN narrows the host's gap by 0.04 eV (1%).", "The host was relaxed with its symmetry kept. On a coarser k-mesh that both codes took, VASP's gap with the supercell's PAW files differs from our DFT code's in HSE06 by −0.108 eV (−2.2%), and in DD-RSH-CAM by −0.125 eV (−2.1%). The conduction-band bottom is set by our DFT code's gap, so depths below it from VASP's cells would change by as much against VASP's own.", "DD-RSH-CAM's share of exact exchange comes from the electronic permittivity in r²SCAN, and wasn't made self-consistent. Fitted to the screening in the random-phase approximation on r²SCAN's bands, its inverse range is 1.40 Å⁻¹.", "The search can still miss a lower structure. In 91 settled defects of a random sample, twelve further random starting structures at each charge that they held lowered the least energy at some Fermi level by over 0.1 eV in 11, in r²SCAN's first supercell. The median of those falls was 0.4 eV (17% of the gap), and the largest 1.9 eV. Counting unstable charges too, 27 of 424 states fell by over 0.1 eV. This record's values include no such further random structures.", "At a charge of +5, +4, +3, +2 and +1, the stage with random starts replaced the search's earlier state, for a gain of under 0.5 eV. That earlier state may not have gone on to any larger supercell or hybrid, where it could be the lower. ", "To scale any error here, 0.1 eV is 2% of this crystal's gap in HSE06. The tests and other runs of ours that the methods' notes cite mostly used earlier builds of the programs."], "on r²SCAN": ["Aligned by the mean electrostatic potential, HSE06's valence-band top lies 0.71 eV below r²SCAN's, and its conduction-band bottom 0.38 eV above r²SCAN's, whose gap is 3.94 eV with the supercell's settings. Unless it is said below, a deep level stays put while those edges move, so its depth changes by that edge's shift.", "With r²SCAN, VASP also relaxed the states that are stable or nearly so in a larger supercell, of 190 atoms whose images lie 13.7 Å apart, and corrected them likewise. That changed their energies by +0.39 eV at +6, +0.14 eV at +5, +0.06 eV at +4, +0.12 eV at +3, +0.09 eV at +2, +0.08 eV at +1, −0.04 eV at +1 with the electron trapped and −0.02 eV at 0. The results include those changes, while the structures and the relaxation that follows a capture are the first cell's. Any other charge takes the change of the nearest one that was repeated without a trapped carrier. Counting from the valence-band top, the first cell alone gave (+6/+5) at 0.96 eV; (+5/+4) at 2.23 eV; (+4/+3) at 2.67 eV; (+3/+2) at 2.86 eV; (+2/0) at 4.32 eV. A still larger cell might move (+6/+5) by up to as much again, either way.", "The level (+2/0) takes more than one electron at once, but there the charge +1 lies 0.03 eV higher with its electron self-trapped (and its self-interaction taken out), so near that a negative U isn't shown.", "At a charge of +2, it has 6 O at 2.08 to 2.11 Å, and one Li atom has moved 3.1 Å away from it. At a charge of +3, with one unpaired electron and 77% of the atoms' spin on one Ru, it has 6 O at 2.01 to 2.09 Å, and one Li atom has moved 3.1 Å away from it. At a charge of +4, with two unpaired electrons and 80% of the atoms' spin on one Ru, it has 6 O at 1.92 to 2.05 Å, and one Li atom has moved 3.1 Å away from it. At a charge of 0, it has 5 O at 2.04 to 2.24 Å, 1 Li at 2.35 Å and 1 Nb at 2.38 Å. At a charge of +5, with three unpaired electrons and 73% of the atoms' spin on one Ru, it has 6 O at 1.92 to 2.02 Å, and one Li atom has moved 3.1 Å away from it.", "At a charge of +3 the defect can capture a hole from the valence-band top, which frees 2.74 eV. The atoms then move, by 2.9 amu^½ Å in mass-weighted distance, and give 1.00 eV to phonons, so the emission peaks at 1.74 eV. Of that relaxation, 0.41 eV is the correction for the cell's size, mostly for the ions' polarisation beyond it. The motion and its forces are only those within the cell. By the forces that set off that motion, the phonons' mean energy is 61 meV, and so the Huang–Rhys factor is 16. That makes the band 0.58 eV wide at half its height in the cold, and 0.64 eV at 300 K. The two states' parabolas cross 0.76 eV up, which is the classical barrier to capture without light. Any error in HSE06's gap passes into these energies. Stiff modes rule the phonons' mean energy, so the Huang–Rhys factor is a lower bound. This isn't the light of a transition within Ru's own d or f shells, which wasn't calculated. The hole is taken from its band's edge, though by this method it first traps itself in this crystal, by 0.74 eV, which would lower the zero-phonon line by as much. In our tests of an earlier version of this method in GaN, emission peaks were 0.15 to 0.9 eV too low, or 4 to 26% of its gap.", "Where Ru has a partly filled d or f shell, its levels are less sure, since r²SCAN misplaces such a shell. No run was made at a negative charge, since the search stops where PBEsol shows no level of the defect's own for more electrons, so such a state isn't ruled out. At a charge of +6 the correction for the cell's size is 2.8 eV. It takes the charge as a point, and hasn't been tested here at so high a charge, so what rests on that state is less sure than usual. The search stops at a charge of +6, though the defect may have more electrons to lose. So a level may be missing, and the formation energy too high where the Fermi level is low.", "With the Fermi level at the valence-band top, the formation energy is −0.06 eV at a charge of +1. By these runs that charge is never stable.", "With the Fermi level less than 2.48 eV above the valence-band top its energy is below zero, so it would form until it had pushed the Fermi level back.", "The size correction reaches 2.8 eV in the first supercell, so the energy at a charge of +6, +5 and +4 is less sure. The level (+6/+5) lies inside r²SCAN's own valence band, and would leave the gap if it moved with that edge to HSE06's. By this method, the last hole at a charge of +6 is bound hardly more deeply, if at all, than one that traps itself in the perfect crystal, which gains 0.74 eV with its self-interaction avoided. So it may belong or pass to the host, and that charge may not be stable. The charge +3 is stable by only 0.04 eV, which is within this method's error, so it may not be stable at all. Its structure at a charge of +6 isn't described here, and may differ by bonds that are broken or made. In such a compound of Nb, HSE06's gap may be too wide as well as too narrow, and the levels' depths err with it. The edges' error also passes into the formation energies of charged states, and of those with a shallow or localised carrier.", "The chemical potentials rest on energies at 0 K in r²SCAN, by our DFT code, of the elements, the host and any competing phases, each relaxed within its symmetry and searched for lower magnetic states in small cells. Those phases were picked from lists of known and predicted crystals by earlier calculations and learned potentials' estimates, so one may have been missed. Unmeasured cells that seem to be only the host with a little of the guest weren't counted.", "At a charge of +6, +5, +4, +3 and +2 it has in effect taken one Li's site in the first supercell, so the atom without a site is the host's."], "on HSE06": ["Our DFT code then relaxed the perfect cell and nine of the defect's structures in HSE06, on the same lattice. The perfect cell's atoms moved by up to 0.06 Å, which gained 0.96 eV, and the defect's structures were given the same moves beforehand. The valence-band top and the gap of 5.13 eV are HSE06's by our DFT code for the crystal's own cell, whose atoms were relaxed likewise, but on a k-mesh and with its symmetry kept. That widened the gap by 0.10 eV.", "At each structure's end our DFT code searched for a lower electronic state, with the net spin free. The atoms were held in that search, so it can miss a state that is lower only once they have moved. For the states that count it found none more than 0.03 eV lower.", "At a charge of +6 the defect was also relaxed from the structure and spin that it has in DD-RSH-CAM, which gave no clearly lower state that it holds tightly.", "With r²SCAN, VASP also relaxed the states that are stable or nearly so in a larger supercell, of 190 atoms whose images lie 13.7 Å apart, and corrected them likewise. That changed their energies by +0.39 eV at +6, +0.14 eV at +5, +0.06 eV at +4, +0.12 eV at +3, +0.09 eV at +2, −0.04 eV at +1 and −0.02 eV at 0. HSE06 wasn't run in that cell, and its energies at those charges are given the same changes. A still larger cell might move a level by up to as much again, either way. Any other charge takes the change of the nearest one that was repeated without a trapped carrier. Where its own electron is spread and not trapped, that state takes the change of the one without it.", "No negative state was found to be stable in the gap.", "Counting from the valence-band top, the study from r²SCAN's energies, in HSE06's gap of 5.03 eV on r²SCAN's structure, has (+6/+5) at 0.71 eV; (+5/+4) at 2.15 eV; (+4/+3) at 2.74 eV; (+3/+2) at 2.82 eV; (+2/0) at 4.26 eV.", "At a charge of +2, it has 6 O at 2.07 to 2.14 Å, and one Li atom has moved 3.1 Å away from it. At a charge of +3, with one unpaired electron and 79% of the atoms' spin on one Ru, it has 6 O at 2.02 to 2.12 Å, and one Li atom has moved 3.1 Å away from it. At a charge of +1, with one unpaired electron and 88% of the atoms' spin on seven Nb, it has 6 O at 2.07 to 2.13 Å, and one Li atom has moved 3.1 Å away from it. At a charge of +4, with two unpaired electrons and 76% of the atoms' spin on one Ru, it has 6 O at 1.92 to 2.06 Å, and one Li atom has moved 3.1 Å away from it. At a charge of 0, it has 5 O at 2.03 to 2.28 Å, 1 Li at 2.31 Å and 1 Nb at 2.37 Å.", "The defect's own relaxation in HSE06 gained 0.30 eV at +6, 0.18 eV at +5, 0.12 eV at +4, 0.09 eV at +3, 0.07 eV at +2, 0.08 eV at +1 and 0.08 eV at 0.", "Of that relaxation, 0.43 eV is the correction for the cell's size, mostly for the ions' polarisation beyond it. The motion and its forces are only those within the cell. By the forces that set off that motion, the phonons' mean energy is 68 meV, and so the Huang–Rhys factor is 17. That makes the band 0.66 eV wide at half its height in the cold, and 0.71 eV at 300 K. The two states' parabolas cross 0.51 eV up, which is the classical barrier to capture without light. Any error in HSE06's gap passes into these energies. Stiff modes rule the phonons' mean energy, so the Huang–Rhys factor is a lower bound. This isn't the light of a transition within Ru's own d or f shells, which wasn't calculated. This hybrid's light, as it's calculated here, wasn't checked against measurement.", "Where Ru has a partly filled d or f shell, its levels are less sure, since its starting structures and spins come from semilocal functionals, and a hybrid too can misplace such a shell. No run was made at a negative charge, since the search stops where PBEsol shows no level of the defect's own for more electrons, so such a state isn't ruled out. At a charge of +6 the correction for the cell's size is 1.2 eV. It takes the charge as a point, and hasn't been tested here at so high a charge, so what rests on that state is less sure than usual. The search stops at a charge of +6, though the defect may have more electrons to lose. So a level may be missing where the Fermi level is low.", "In the study in r²SCAN, the last hole at a charge of +6 is bound hardly more deeply, if at all, than one that traps itself in the perfect crystal, which gains 0.74 eV with its self-interaction avoided. So it may belong or pass to the host, and that charge may not be stable. In such a compound of Nb, HSE06's gap may be too wide as well as too narrow, and the levels' depths err with it.", "At a charge of +6, +5, +4, +3, +2 and +1 it has in effect taken one Li's site in the first supercell, so the atom without a site is the host's."], "on DD-RSH-CAM": ["Our DFT code then relaxed the perfect cell and nine of the defect's structures in DD-RSH-CAM, on the same lattice. The perfect cell's atoms moved by up to 0.08 Å, which gained 1.75 eV, and the defect's structures were given the same moves beforehand. The valence-band top and the gap of 6.19 eV are DD-RSH-CAM's by our DFT code for the crystal's own cell, whose atoms were relaxed likewise, but on a k-mesh and with its symmetry kept. That widened the gap by 0.16 eV. DD-RSH-CAM's share of exact exchange falls from 100% at short range to 20% at long range, which is the inverse of the crystal's electronic permittivity, and is half way between at 0.3 Å. Where a band edge is made of d levels whose shell isn't full, DD-RSH-CAM's gap can be far too wide: by 1 to 3 eV in the monoxides from MnO to NiO (Liu et al., 2020, J. Phys.: Condens. Matter 32, 015502). In our tests it is 0.7 eV too wide in TiO₂, whose shell is empty, and in LiCoO₂, whose cobalt has no moment, it is 6.5 eV where HSE06 gives 4.2.", "At each structure's end our DFT code searched for a lower electronic state, with the net spin free. The atoms were held in that search, so it can miss a state that is lower only once they have moved. For the states that count it found none more than 0.03 eV lower.", "At a charge of +6 the defect was also relaxed from the structure and spin that it has in HSE06, which gave no clearly lower state that it holds tightly.", "With r²SCAN, VASP also relaxed the states that are stable or nearly so in a larger supercell, of 190 atoms whose images lie 13.7 Å apart, and corrected them likewise. That changed their energies by +0.39 eV at +6, +0.14 eV at +5, +0.06 eV at +4, +0.12 eV at +3, +0.09 eV at +2, −0.04 eV at +1 and −0.02 eV at 0. DD-RSH-CAM wasn't run in that cell, and its energies at those charges are given the same changes. A still larger cell might move a level by up to as much again, either way. Any other charge takes the change of the nearest one that was repeated without a trapped carrier. Where its own electron is spread and not trapped, that state takes the change of the one without it.", "As the Fermi level rises through the gap, the defect's charge goes from +6 to +5, then +4, then +3, then +2, then +1, then 0. (+6/+5) lies 0.98 eV above the valence-band top and 5.21 eV below the conduction-band bottom. (+5/+4) lies 2.48 eV above the valence-band top and 3.72 eV below the conduction-band bottom. (+4/+3) lies 3.32 eV above the valence-band top and 2.87 eV below the conduction-band bottom. (+3/+2) lies 3.78 eV above the valence-band top and 2.42 eV below the conduction-band bottom. (+2/+1) lies 5.01 eV above the valence-band top and 1.19 eV below the conduction-band bottom. (+1/0) lies 5.69 eV above the valence-band top and 0.51 eV below the conduction-band bottom. No negative state was found to be stable in the gap.", "Counting from the valence-band top, the study from r²SCAN's energies, in HSE06's gap of 5.0 eV, has (+6/+5) at 0.71 eV; (+5/+4) at 2.15 eV; (+4/+3) at 2.74 eV; (+3/+2) at 2.82 eV; (+2/0) at 4.26 eV. That puts (+6/+5) 4.32 eV, (+5/+4) 2.88 eV, (+4/+3) 2.29 eV, (+3/+2) 2.21 eV and (+2/0) 0.77 eV below HSE06's conduction-band bottom.", "At a charge of +2, it has 6 O at 2.06 to 2.15 Å, and one Li atom has moved 3.1 Å away from it. At a charge of +3, with one unpaired electron and 81% of the atoms' spin on one Ru, it has 6 O at 1.99 to 2.13 Å, and one Li atom has moved 3.1 Å away from it. At a charge of +1, with one unpaired electron and 67% of the atoms' spin on one Nb, it has 6 O at 2.06 to 2.16 Å, and one Li atom has moved 3.1 Å away from it. At a charge of +4, with two unpaired electrons and 80% of the atoms' spin on one Ru, it has 6 O at 1.91 to 2.06 Å, and one Li atom has moved 3.1 Å away from it. At a charge of 0, it has 5 O at 2.04 to 2.32 Å, 1 Li at 2.32 Å and 1 Nb at 2.36 Å.", "The defect's own relaxation in DD-RSH-CAM gained 0.62 eV at +6, 0.38 eV at +5, 0.25 eV at +4, 0.21 eV at +3, 0.16 eV at +2, 0.19 eV at +1 and 0.18 eV at 0.", "At a charge of +3 the defect can capture a hole from the valence-band top, which frees 3.32 eV. The atoms then move, by 1.8 amu^½ Å in mass-weighted distance, and give 1.09 eV to phonons, so the emission peaks at 2.24 eV. Of that relaxation, 0.44 eV is the correction for the cell's size, mostly for the ions' polarisation beyond it. The motion and its forces are only those within the cell. By the forces that set off that motion, the phonons' mean energy is 72 meV, and so the Huang–Rhys factor is 15. That makes the band 0.66 eV wide at half its height in the cold, and 0.70 eV at 300 K. The two states' parabolas cross 1.2 eV up, which is the classical barrier to capture without light. Any error in DD-RSH-CAM's gap passes into these energies. Stiff modes rule the phonons' mean energy, so the Huang–Rhys factor is a lower bound. This isn't the light of a transition within Ru's own d or f shells, which wasn't calculated. This hybrid's light, as it's calculated here, wasn't checked against measurement.", "Where Ru has a partly filled d or f shell, its levels are less sure, since its starting structures and spins come from semilocal functionals, and a hybrid too can misplace such a shell. No run was made at a negative charge, since the search stops where PBEsol shows no level of the defect's own for more electrons, so such a state isn't ruled out. At a charge of +6 the correction for the cell's size is 1.2 eV. It takes the charge as a point, and hasn't been tested here at so high a charge, so what rests on that state is less sure than usual. The search stops at a charge of +6, though the defect may have more electrons to lose. So a level may be missing where the Fermi level is low.", "In the study in r²SCAN, the last hole at a charge of +6 is bound hardly more deeply, if at all, than one that traps itself in the perfect crystal, which gains 0.74 eV with its self-interaction avoided. So it may belong or pass to the host, and that charge may not be stable.", "The search can miss holes that are trapped on separate anions, and the hybrid was given a further start for them only where its notes say so, on one choice of atoms. So a state with several holes may lie lower than any here, by some tenths of an eV or more, which would move or add levels on the valence band's side.", "At a charge of +6, +5, +4, +3, +2 and +1 it has in effect taken one Li's site in the first supercell, so the atom without a site is the host's."]}, "run_times": ["HSE06 single point, with a search for lower states, in our DFT code, 2 runs (80 to 81 atoms): 359 to 696 s each on 8 vCPUs (AMD EPYC).", "HSE06 relaxation, with a search for lower states, in our DFT code, 11 runs (80 to 81 atoms): 281 to 4,220 s each on 8 vCPUs (AMD EPYC, Intel Xeon).", "HSE06 band edges of the host in our DFT code (10 atoms): 14 s on 16 vCPUs (AMD EPYC).", "HSE06 relaxation of the host's own cell in our DFT code (10 atoms): 31 s on 8 vCPUs (AMD EPYC).", "HSE06 band edges of the host in our DFT code (10 atoms): 104 s on 8 vCPUs (Intel Xeon).", "DD-RSH-CAM single point, with a search for lower states, in our DFT code, 2 runs (80 to 81 atoms): 384 to 3,195 s each on 8 vCPUs (AMD EPYC, Intel Xeon).", "DD-RSH-CAM relaxation, with a search for lower states, in our DFT code, 11 runs (80 to 81 atoms): 386 to 8,157 s each on 8 vCPUs (AMD EPYC, Intel Xeon).", "DD-RSH-CAM band edges of the host in our DFT code (10 atoms): 30 s on 16 vCPUs (AMD EPYC).", "DD-RSH-CAM relaxation of the host's own cell in our DFT code (10 atoms): 57 s on 8 vCPUs (AMD EPYC).", "DD-RSH-CAM band edges of the host in our DFT code (10 atoms): 84 s on 8 vCPUs (Intel Xeon).", "HSE06 single point of a reference in our DFT code (2 atoms): 45 s on 8 vCPUs (AMD EPYC).", "r²SCAN single point, with a search for lower states, in our DFT code, 7 runs (80 to 81 atoms): 29 to 310 s each on 8 vCPUs (AMD EPYC, Intel Xeon).", "r²SCAN single point of a reference in our DFT code (2 atoms): 10 s on 8 vCPUs (AMD EPYC).", "G₀W₀ of the host in our DFT code (10 atoms): 11 s on 16 vCPUs (AMD EPYC).", "G₀W₀ of a doped supercell in our DFT code (81 atoms): 224 s on 16 vCPUs (Intel Xeon)."]}